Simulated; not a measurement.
{"material": "amorphous La₄₄Ti₂₆Ca₂₄W₆", "nominal_atomic_percent": {"Ca": 24.0, "La": 44.0, "Ti": 26.0, "W": 6.0}, "how_its_cells_were_made": "The learned potential PET-MAD-S 1.6 cooled 6 melts of about 100 atoms (starting temperature 1600 to 1900 K) at 18 to 21 K/ps, with its pressure corrected to DFT's, to 45% of their starting temperature, and then to 300 K in a few ps. VASP, in r²SCAN at one k-point, without spin, then relaxed each glass's atoms and volume at 0 K. So fast a quench leaves more disorder than a real glass has, and the composition may really crystallise or unmix.", "caution": "Some of these results are doubtful; see the notes after them.", "cell": "Number 5 of 6. One cell's values scatter about the glass's.", "atoms_in_the_cell": {"Ca": 24, "La": 44, "Ti": 26, "W": 6}, "structure": {"method": "A learned potential's quench, relaxed in r²SCAN by VASP.", "cubic_cell_side_angstrom": 14.78, "positions_angstrom": {"Ca": [[5.07, 5.94, 4.59], [11.85, 13.51, 8.14], [10.61, 12.27, 11.97], [3.45, 9.41, 4.54], [8.37, 11.68, 7.74], [14.48, 12.29, 5.55], [11.1, 6.08, 10.3], [2.13, 14.09, 11.82], [0.6, 3.01, 2.93], [13.21, 14.61, 3.15], [1.59, 0.01, 0.94], [4.82, 9.27, 8.09], [2.86, 10.27, 11.05], [7.08, 9.66, 4.81], [5.36, 12.98, 9.83], [14.55, 4.4, 10.14], [11.12, 2.96, 8.36], [14.11, 8.41, 10.29], [13.32, 14.17, 13.9], [10.64, 9.55, 9.55], [1.9, 4.1, 6.6], [10.4, 0.84, 5.5], [13.7, 0.87, 10.56], [7.89, 7.62, 7.9]], "La": [[1.17, 8.06, 6.99], [11.15, 11.65, 0.97], [10.49, 2.25, 12.25], [3.33, 5.08, 0.58], [7.87, 4.29, 9.51], [0.76, 6.82, 13.25], [10.55, 6.48, 5.95], [6.94, 9.86, 11.25], [2.33, 8.81, 1.05], [14.17, 12.05, 10.22], [12.06, 5.48, 14.01], [1.26, 6.33, 3.54], [11.9, 2.44, 1.21], [2.75, 6.82, 9.94], [5.05, 2.21, 6.23], [2.06, 11.77, 7.84], [9.72, 8.58, 13.09], [12.76, 9.41, 6.65], [3.91, 11.9, 14.4], [5.72, 1.76, 10.24], [2.91, 12.42, 3.07], [2.47, 0.93, 8.7], [0.36, 3.19, 13.95], [10.86, 12.08, 4.86], [4.9, 12.84, 6.15], [9.04, 0.23, 10.18], [14.66, 11.32, 1.93], [7.32, 11.17, 14.69], [14.16, 1.37, 6.87], [9.61, 14.78, 14.56], [8.25, 4.09, 5.59], [6.09, 8.01, 1.64], [4.23, 1.82, 13.73], [13.63, 5.89, 6.95], [6.73, 14.36, 13.05], [4.41, 2.5, 2.84], [12.22, 3.61, 4.72], [4.16, 7.79, 13.06], [0.26, 10.89, 13.39], [2.09, 0.14, 5.2], [7.59, 0.39, 7.22], [3.2, 3.69, 11.29], [4.91, 5.21, 8.3], [12.63, 9.1, 14.14]], "Ti": [[8.95, 3.34, 0.18], [12.33, 9.74, 3.22], [6.61, 4.7, 14.71], [8.54, 5.0, 12.79], [10.09, 9.0, 4.3], [11.1, 7.38, 2.22], [7.41, 1.36, 3.94], [5.82, 11.94, 2.72], [5.88, 5.14, 11.96], [7.47, 4.11, 2.51], [13.99, 7.99, 1.83], [9.81, 14.24, 2.89], [8.97, 6.15, 0.71], [7.39, 13.93, 1.9], [0.14, 9.26, 4.08], [8.52, 6.81, 3.37], [8.66, 11.55, 2.72], [6.85, 1.83, 1.0], [5.34, 14.43, 3.79], [9.16, 8.99, 1.67], [7.18, 2.7, 12.89], [12.92, 5.26, 2.38], [4.9, 14.22, 1.12], [7.71, 13.22, 4.5], [12.91, 7.39, 4.24], [7.04, 7.26, 13.41]], "W": [[5.73, 7.21, 10.46], [10.16, 4.83, 2.8], [8.07, 6.93, 11.06], [0.47, 13.93, 8.27], [0.13, 5.63, 0.89], [9.28, 2.24, 2.6]]}}, "density": {"method": "The volume that VASP's r²SCAN gave after the learned potential's quench.", "known_error": "Against 31 measured amorphous metals it was 3% high on average, and its root-mean-square error in a change was 9%.", "g_per_cm3": 4.85}, "resistivity": {"method": "Calculated by the Kubo–Greenwood formula, in r²SCAN without spin, by our plane-wave PAW DFT code, at 500 eV on a shifted 3×3×3 mesh. The formula's delta function is broadened to a half-width of 0.1 eV at 1/e of its height. The conductivity is averaged over the axes. The structure is VASP's relaxed one, with no thermal motion, so the temperature enters only by the Fermi function. Spin–orbit coupling, localisation beyond the cell, and a real sample's impurities, voids and surfaces are left out.", "known_error": "It narrowly missed our bar on 93 measured amorphous metals with under 40% of Mn, Fe and Co. It was about 10% low on average, and the root-mean-square error of the logarithm was 26% (32% among films), against 53% for one constant. By a split made afterwards, the 71 that are based on transition metals give 21% against 28%, with 83% of clearly different pairs in the right order, where our bar is 85%. All ten that measure over 300 µΩ cm came out at 0.4 to 0.7 of that. Only one of the 93 held nitrogen, and none was a boride or phosphide of an early transition metal.", "cautions": ["Some of these results are doubtful; see the notes after them."], "at_300_k_microohm_cm": 189.0, "at_other_broadenings_microohm_cm": {"0.05 eV": 199.0, "0.2 eV": 181.0, "0.4 eV": 175.0}, "notes_on_the_results": {"cautions": ["In this cell, the program found no broadening at which the conductivity is level at 300 K.", "Among the checked alloys that were calculated at 100 to 200 µΩ cm, one constant did as well as this method (22%), so a small difference from another such alloy may not be real."]}}, "density_of_states": {"method": "Our sums over the same levels, in r²SCAN without spin, by our plane-wave PAW DFT code, each broadened by exp(−x²/s²) with s = 0.15 eV, and counting both spins.", "known_error": "It wasn't checked against measurements. A measured Sommerfeld coefficient is larger than the bare one, by the electrons' coupling to vibrations and spins.", "at_the_fermi_level_per_ev_and_atom": 1.2}, "notes_on_the_results": {"caution": ["Some or all of this alloy's cells have partly unmixed, into domains about as wide as a cell. So the values can depend on the cell's size, and needn't be a uniform glass's."]}, "run_times": ["r²SCAN ground state and Kubo–Greenwood sums in our DFT code (100 atoms): 342 s on 60 vCPUs (Intel Xeon)."]}